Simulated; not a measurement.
{"formula": "MgCu4In", "space_group": "F-43m", "property": "electric field gradients and quadrupole couplings", "method": {"name": "r²SCAN", "program": "dft", "known_error": "In our tests on 74 crystals, 83 quadrupole couplings of various elements lay typically 10% from the measured ones, and within 25% four times in five, though small ones can be far off."}, "notes": ["The gradients are for atoms at rest. Vzz is the tensor's principal value of largest size. A coupling is the size of eQVzz/h, for the isotope's tabulated quadrupole moment Q (Stone, IAEA, INDC(NDS)-0833, 2021).", "Spin–orbit coupling is left out, which can move the gradients at and beside In. In our tests it moved some heavy elements' by next to nothing, and Bi's in Bi₂Se₃ by over half."], "values": {"sites": {"Mg": {"Vzz_1e21_V_per_m2": 0.0}, "Cu": {"Vzz_1e21_V_per_m2": -6.4, "asymmetry": 0.0, "Vzz_axis": "along ⟨111⟩", "isotope": "63Cu", "quadrupole_coupling_size_MHz": 34.0, "highest_NQR_line_MHz": 17.0}, "In": {"Vzz_1e21_V_per_m2": 0.0}}}, "structure": {"cell": {"a": 6.987}, "sites": [["Mg", "4a", 0, 0, 0], ["Cu", "16e", 0.6253, 0.6253, 0.6253], ["In", "4c", 0.25, 0.25, 0.25]], "relaxed_in": "r²SCAN", "starting_structure": "a calculated one from the Materials Project"}, "ground_state": {"method": "r²SCAN", "program": "dft", "energy_above_hull_meV_per_atom": 0, "magnetic_order": "none"}, "notes_on_the_results": {"notes": ["By Löwdin's projections, Cu's d orbitals hold 9.79 electrons, and dxy + dx²−y² − (dxz + dyz)/2 − dz² is +0.01, with z along the axis of Vzz. These counts move charge from anions to cations, so they compare only between sites with like neighbours, and to about 0.03 electron. A positive imbalance makes Vzz more positive, but uneven p orbitals, which aren't counted, often outweigh it."]}, "run_times": {"this_property": ["r²SCAN single point with electric field gradients, 2 runs (6 atoms): 15 s (13×13×13 k-mesh) and 43 s (17×17×17 k-mesh) on 4 vCPUs.", "r²SCAN single point (6 atoms, 1,024 k-points): 14 s on 4 vCPUs (AMD EPYC).", "Together these used 4.8 vCPU-minutes."]}}